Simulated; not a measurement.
{"film": "hydrogenated amorphous silicon nitride (SiN:H) with 20% H", "guest": "Ga", "charge": "+1", "method": "Plane-wave PAW DFT in our DFT code, at Γ, in fixed periodic cells with one added atom of the guest. Many starts were proposed by a learned potential, and r²SCAN found every structure here, with a cutoff of 330 eV, coarse grids and a held total spin. Energies are single points at those structures, with a free spin and the program's search for lower electronic states, in r²SCAN, r²SCAN+rVV10 and PBEsol at 570 eV, and in HSE06 and DD-PBE0 at 510 eV. (The cutoffs are smooth, and the program's warnings quote their upper ends, 10% higher.) Another method may prefer another site, spin or path than r²SCAN's. DD-PBE0 is PBE0 with 1/ε∞ of exact exchange, here 0.28. A full shell with a wide gap was tested for a magnetic state only in r²SCAN. There is no spin–orbit coupling, and no thermal or zero-point term. A cell's highest filled and lowest empty Kohn–Sham levels are given where they lie at the guest, shifted for its images, which can put them outside the gap.", "cells": "The film is modelled by 5 periodic cells, with no surface, which were chosen from 12 for a low energy and a wide gap. Each was built from chosen groups, with no dangling bond, by Wooten, Winer and Weaire's bond switching on our own rough springs, at a chosen 2.5 g/cm³, so its chemistry is assumed, and a deposited film has more defects. The learned potential PET-MAD-S 1.6 then relaxed each, with or without a brief anneal, and kept whichever of 40 or more local disturbances lowered it, and r²SCAN+rVV10 relaxed it to zero stress. This record uses 4 of them. Once relaxed, the fourth has one twofold N.", "check_against_measurements": "This has only loose comparisons. r²SCAN's barrier of Cu⁺ is 31% over a tracer's 1.1 eV in a CVD nitride with 16% H (Gupta et al., Appl. Phys. Lett., 1992, where the charge is our assumption). Na⁺'s is nine times a fit to flat-band shifts, whose prefactor is too low for a hop in the bulk. In the method's main check, which it missed, singly charged ions' barriers in SiO₂ and As₂Se₃ were about a quarter too low.", "known_errors": "Cells' barriers scatter by a median 21% of their mean. A missed chain leaves a barrier too high, and a missed site too low. Searched twice as hard from another seed, 11 barriers under 2.8 eV moved by a mean of 7% (37% at worst). Higher ones are usually too high: 11 moved by a mean of 12% (39% at worst), mostly downwards. The RPA, at r²SCAN's structures, differed from 113 full shells' barriers by a mean of 4%, and VASP's r²SCAN from 14 barriers by 1%. In cells four times as large, 9 barriers at charge +1 moved by a mean of 1.4%, and 3 other saddles weren't found again. Real films have rarer and deeper traps, and other defects, than a few small cells do.", "film_alone": {"atoms_in_a_cell": {"Si": 44, "N": 62, "H": 26}, "density_g_per_cm3": 2.55, "r²SCAN_permittivity_at_Γ_as_a_median_of_three_cells": {"static": 6.71, "optical": 3.53}, "gap_at_Γ_eV": {"r²SCAN": 4.3, "r²SCAN+rVV10": 4.19, "PBEsol": 3.71, "HSE06": 5.17, "DD-PBE0": 6.19}, "flaws_summed_over_these_cells": {"N with 4 bonds": 1, "N with 2 bonds": 1}}, "definitions": "A cell's barrier is the highest top on the lowest chain of hops found that takes the guest from its lowest site to a site at least 10 Å away, and counts from the lowest site. The search, in r²SCAN, pulled the guest from the low sites in many directions, ran elastic bands between some of them, converged the saddles that mattered, and relaxed to both sides of each. The other methods were run only at the first site and r²SCAN's one or two highest tops, so they can miss their own highest. It's that atom's own barrier, with no field and no other defect. The charge is the whole cell's, and the barrier has no correction for its images. The film's strain energy is that of its atoms as they stand, with the guest taken away, over the untouched film. Its lasting change compares the last site with the first, each emptied and relaxed. Two of the film's atoms count as bonded up to 0.33 Å over their covalent radii's sum, unless both are Si, Ge, B or P and they share two or more N, O or C neighbours. A bond is listed as broken or made only if their distance also changes by over 0.5 Å, and a metal's contacts with metals, Si or Ge aren't listed.", "this_charge's_mean_energy_over_the_stablest_at_mid-gap_eV": {"r²SCAN": 0.0, "HSE06": 0.0}, "mean_barrier_eV": {"r²SCAN": 2.19, "r²SCAN+rVV10": 2.18, "PBEsol": 1.91, "HSE06": 2.21, "DD-PBE0": 2.24}, "methods_spread_percent_of_r²SCAN's": 15, "methods_agree_on_the_cells'_order": false, "rates": {"about": "log₁₀ of the rate a second of such a move, from each method's mean barrier, with an assumed prefactor of 10¹³ a second, no field, and the film and the charge unchanged. An error of 0.2 eV is 1.5 powers of ten at 400 °C.", "100 °C": {"r²SCAN": -16.6, "r²SCAN+rVV10": -16.4, "PBEsol": -12.8, "HSE06": -16.8, "DD-PBE0": -17.3, "r²SCAN's_slowest_and_fastest_cells": [-17.2, -15.9]}, "400 °C": {"r²SCAN": -3.4, "r²SCAN+rVV10": -3.3, "PBEsol": -1.3, "HSE06": -3.5, "DD-PBE0": -3.8, "r²SCAN's_slowest_and_fastest_cells": [-3.7, -3.0]}}, "by_cell": {"cell 1": {"search": "199 pulls and 28 bands met 79 sites and 15 converged saddles, in 9,253 force calls, of which the last 3,997 gained little or nothing.", "barrier_eV": {"r²SCAN": 2.18, "r²SCAN+rVV10": 2.2, "PBEsol": 2.05, "HSE06": 2.2, "DD-PBE0": 2.2}, "r²SCAN": {"lowest_site": {"film's_bonds_changed": {"broken": {"Si–H": 1}}, "neighbours_Å": "H 1.54, N 2.00, N 2.17, Si 2.39", "guest's_Bader_charge_e": 0.93, "cell's_moment_μB": 0, "film's_strain_energy_eV": 4.53, "atoms_within_3.6_Å_of_the_guest_xyz": "H 0.73 0.73 -1.15; N 1.40 -1.02 0.99; N 0.31 1.22 1.77; H -0.24 2.28 -0.39; Si -2.18 -0.99 0.12; H 2.21 -1.13 0.35; H 0.82 2.05 1.47; Si 1.59 0.09 2.36; Si 0.44 -2.44 1.44; H -0.50 -2.80 0.37; H 0.69 -1.40 -2.60; N -2.99 0.47 -0.42; H -1.11 -0.70 -2.77; N -1.07 2.85 -0.44; H -1.82 1.29 -2.45; Si -2.57 2.13 0.07; Si -1.12 1.81 2.66; N -2.76 -1.20 1.74; N -0.43 -1.96 2.88; N -2.49 -2.27 -1.17"}, "highest_top": {"distance_from_the_lowest_site_Å": 2.0, "film's_bonds_changed_since_then": "none", "neighbours_Å": "H 1.49, H 1.80, Si 2.24, N 2.25", "guest's_Bader_charge_e": 0.75, "cell's_moment_μB": 0, "lowest_empty_level": {"over_the_film's_valence_edge_eV": 2.99, "share_on_the_guest": 0.24}, "film's_strain_energy_eV": 4.89, "atoms_within_3.6_Å_of_the_guest_xyz": "H 0.72 -0.95 -0.89; H -0.03 -1.19 1.35; Si -1.89 0.80 0.90; N -2.14 -0.52 -0.47; H -0.72 1.06 -1.99; Si 0.99 -0.60 2.31; N 1.82 0.77 1.73; H 1.42 0.79 -2.07; H 2.57 0.73 1.03; Si -2.00 0.30 -2.02; N 2.14 0.12 -2.28; N -2.57 2.25 0.32; N 2.83 -1.98 -0.42; N -2.34 0.60 2.52; Si 3.32 -0.55 -1.26"}, "hops": [{"top_eV": 2.18, "neighbours_at_the_top_Å": "H 1.49, H 1.80, Si 2.24, N 2.25", "next_site_eV": 0.65, "neighbours_there_Å": "H 1.52, H 1.53, N 2.06, N 2.14", "guest_moves_Å": 4.4, "film's_largest_move_Å": 4.6, "lesser_sites_passed": 1}, {"top_eV": 1.51, "neighbours_at_the_top_Å": "H 1.52, H 1.53, N 2.06, N 2.48", "next_site_eV": 0.97, "neighbours_there_Å": "H 1.52, H 1.52, N 2.11, N 2.21", "guest_moves_Å": 2.1, "film's_largest_move_Å": 2.7}, {"top_eV": 1.44, "neighbours_at_the_top_Å": "H 1.50, H 1.51, N 2.02", "next_site_eV": 1.02, "neighbours_there_Å": "H 1.51, H 1.53, N 1.99, N 2.17", "guest_moves_Å": 1.7, "film's_largest_move_Å": 2.6}, {"top_eV": 1.54, "neighbours_at_the_top_Å": "H 1.50, H 1.52, N 1.96", "next_site_eV": 1.26, "neighbours_there_Å": "H 1.52, H 1.52, N 2.03, N 2.19", "guest_moves_Å": 1.5, "film's_largest_move_Å": 2.6}, {"top_eV": 1.7, "top_is": "the highest point of a pull or a band, as no saddle converged", "neighbours_at_the_top_Å": "H 1.53, H 1.54, N 2.01, N 2.09", "next_site_eV": 0.93, "neighbours_there_Å": "H 1.52, H 1.53, N 2.03, N 2.09", "guest_moves_Å": 2.6, "film's_largest_move_Å": 3.2, "lesser_sites_passed": 1}, {"top_eV": 1.85, "neighbours_at_the_top_Å": "H 1.52, H 1.54, N 2.01, N 2.29", "next_site_eV": 1.01, "neighbours_there_Å": "H 1.54, H 1.54, N 1.97, N 2.20", "guest_moves_Å": 2.9, "film's_largest_move_Å": 3.1}], "film's_bonds_changed_at_the_end": {"broken": {"Si–H": 1}}, "lasting_change_in_the_film_eV": 1.11}}, "cell 2": {"search": "3 paths that a learned potential proposed, 148 pulls (5 of them drawing together atoms of the film that had lost a bond) and 20 bands met 66 sites and 19 converged saddles, in 7,881 force calls, of which the last 3,814 gained little or nothing.", "barrier_eV": {"r²SCAN": 2.2, "r²SCAN+rVV10": 2.18, "PBEsol": 1.83, "HSE06": 2.21, "DD-PBE0": 2.26}, "r²SCAN": {"lowest_site": {"film's_bonds_changed": {"broken": {"N–H": 1}}, "neighbours_Å": "H 1.50, N 1.89, N 2.14, N 2.14", "guest's_Bader_charge_e": 1.48, "cell's_moment_μB": 0, "film's_strain_energy_eV": 5.71, "atoms_within_3.6_Å_of_the_guest_xyz": "H -1.09 -0.65 0.79; N 0.55 0.67 -1.68; N 1.38 -1.61 -0.29; N 0.06 2.10 0.43; H 2.16 -1.09 -0.69; Si 0.72 2.32 -1.35; N 1.65 0.48 2.24; Si 0.88 2.02 2.01; H 2.49 0.57 1.64; Si 0.54 -2.57 -1.57; Si 0.10 -0.06 -3.14; N -0.42 -1.68 -2.80; N -3.09 0.29 -1.47; Si 2.08 -2.49 1.14; N -3.32 -1.09 0.72"}, "highest_top": {"distance_from_the_lowest_site_Å": 1.5, "film's_bonds_changed_since_then": "none", "neighbours_Å": "H 1.55, N 2.08, N 2.22, N 2.34", "guest's_Bader_charge_e": 1.21, "cell's_moment_μB": 0, "lowest_empty_level": {"over_the_film's_valence_edge_eV": 3.22, "share_on_the_guest": 0.34}, "film's_strain_energy_eV": 4.67, "atoms_within_3.6_Å_of_the_guest_xyz": "H 1.28 -0.29 -0.81; N -1.70 -1.16 0.35; N -1.59 1.35 0.77; N -1.53 0.25 -1.75; N 1.41 2.11 0.00; Si -1.97 1.71 -0.94; Si -2.37 -0.04 1.54; Si -2.12 -1.36 -1.36; H -1.17 0.42 -2.69; N 2.13 0.58 -2.15; N -0.23 -2.16 2.30; N -0.87 2.98 -1.19; Si -1.60 -2.65 1.28; Si 2.26 1.94 1.55; Si 0.25 3.41 0.03; H 3.24 -0.84 -0.94; N 2.90 -1.77 -0.74; Si 2.13 2.17 -1.74; N -1.74 -0.05 3.15; H 1.25 2.13 2.62"}, "hops": [{"top_eV": 2.2, "neighbours_at_the_top_Å": "H 1.55, N 2.08, N 2.22, N 2.34", "next_site_eV": 0.41, "neighbours_there_Å": "N 2.45, N 2.45", "guest_moves_Å": 1.5, "film's_largest_move_Å": 2.3, "lesser_sites_passed": 2}, {"top_eV": 1.27, "neighbours_at_the_top_Å": "N 2.17, N 2.38", "next_site_eV": 0.8, "neighbours_there_Å": "none (the nearest is H at 2.29)", "guest_moves_Å": 5.3, "film's_largest_move_Å": 1.4, "lesser_sites_passed": 2}, {"top_eV": 1.86, "neighbours_at_the_top_Å": "N 2.42, N 2.44", "next_site_eV": 1.02, "neighbours_there_Å": "N 2.49", "guest_moves_Å": 4.1, "film's_largest_move_Å": 1.4, "lesser_sites_passed": 2}, {"top_eV": 1.87, "neighbours_at_the_top_Å": "H 2.10, N 2.17", "next_site_eV": 1.68, "neighbours_there_Å": "N 2.22", "guest_moves_Å": 2.8, "film's_largest_move_Å": 1.7, "lesser_sites_passed": 3}], "film's_bonds_changed_at_the_end": {"made": {"N–H": 1}}, "lasting_change_in_the_film_eV": -0.95}}, "cell 3": {"search": "14 paths that a learned potential proposed, 458 pulls (35 of them drawing together atoms of the film that had lost a bond) and 17 bands met 134 sites and 66 converged saddles, in 20,332 force calls, of which the last 3,917 gained little or nothing.", "barrier_eV": {"r²SCAN": 2.23, "r²SCAN+rVV10": 2.19, "PBEsol": 1.84, "HSE06": 2.35, "DD-PBE0": 2.44}, "r²SCAN": {"lowest_site": {"film's_bonds_changed": {"broken": {"Si–N": 2, "Si–H": 1, "N–H": 1}, "made": {"Si–N": 2, "Si–H": 1, "N–H": 1}}, "neighbours_Å": "N 1.82, N 2.08, Si 2.41", "guest's_Bader_charge_e": 0.95, "cell's_moment_μB": 0, "lowest_empty_level": {"over_the_film's_valence_edge_eV": 2.8, "share_on_the_guest": 0.44}, "film's_strain_energy_eV": 3.56, "atoms_within_3.6_Å_of_the_guest_xyz": "N -1.18 1.14 0.79; N -1.67 -0.91 -0.84; Si 1.49 -0.96 -1.62; H -2.17 -0.05 -1.09; N 0.28 -0.77 -2.87; Si -1.12 -1.67 -2.30; H 0.35 -3.00 0.62; Si -1.60 2.63 0.15; H 1.52 -2.37 -1.34; N -2.25 -0.98 1.93; Si -2.60 -1.70 0.43; Si -2.42 0.66 1.89; H 2.64 0.34 1.68; N -0.69 3.15 -1.22; N -0.03 -0.51 3.52"}, "highest_top": {"distance_from_the_lowest_site_Å": 6.8, "film's_bonds_changed_since_then": {"broken": {"Si–N": 2, "Si–H": 1, "N–H": 1}, "made": {"Si–N": 2, "Si–H": 1, "N–H": 1}}, "neighbours_Å": "H 1.95, N 2.12, Si 2.69", "guest's_Bader_charge_e": 0.72, "cell's_moment_μB": 0, "lowest_empty_level": {"over_the_film's_valence_edge_eV": 2.58, "share_on_the_guest": 0.3}, "film's_strain_energy_eV": 1.18, "atoms_within_3.6_Å_of_the_guest_xyz": "H -1.23 -0.12 1.51; N 1.68 0.79 1.02; H 2.21 -0.09 1.08; H -1.59 1.88 0.70; N -2.48 -0.18 -0.79; Si 0.98 -0.50 -2.45; N -1.62 2.17 -0.28; N -0.43 -1.63 -2.23; Si -2.65 -0.35 0.92; N 1.98 0.98 -1.91; Si 2.33 1.74 -0.37; H -0.18 -2.42 -1.65; H -0.71 -1.54 2.63; Si -2.13 -1.24 -2.16; H 1.20 -2.68 1.63; Si 1.47 1.56 2.62; N 0.42 2.78 2.01; Si -2.89 1.44 -1.27"}, "hops": [{"top_eV": 1.4, "neighbours_at_the_top_Å": "N 1.86, N 2.17, Si 2.42", "next_site_eV": 0.63, "neighbours_there_Å": "N 1.95, N 2.43", "guest_moves_Å": 0.6, "film's_largest_move_Å": 2.1}, {"top_eV": 0.87, "neighbours_at_the_top_Å": "N 1.93", "next_site_eV": 0.28, "neighbours_there_Å": "N 1.99", "guest_moves_Å": 1.7, "film's_largest_move_Å": 2.4}, {"top_eV": 1.6, "neighbours_at_the_top_Å": "N 2.52", "next_site_eV": 0.55, "neighbours_there_Å": "N 2.33, N 2.47", "guest_moves_Å": 2.0, "film's_largest_move_Å": 2.8, "lesser_sites_passed": 3}, {"top_eV": 0.91, "neighbours_at_the_top_Å": "N 2.16, N 2.47", "next_site_eV": 0.7, "neighbours_there_Å": "N 2.13", "guest_moves_Å": 2.0, "film's_largest_move_Å": 0.6}, {"top_eV": 1.11, "neighbours_at_the_top_Å": "N 2.35, N 2.42", "next_site_eV": 0.93, "neighbours_there_Å": "N 2.36, N 2.48", "guest_moves_Å": 2.3, "film's_largest_move_Å": 1.8, "lesser_sites_passed": 1}, {"top_eV": 2.23, "neighbours_at_the_top_Å": "H 1.95, N 2.12, Si 2.69", "next_site_eV": 0.55, "neighbours_there_Å": "N 2.33, N 2.47", "guest_moves_Å": 8.3, "film's_largest_move_Å": 1.5, "lesser_sites_passed": 3}], "film's_bonds_changed_at_the_end": {"broken": {"Si–N": 2, "Si–H": 1, "N–H": 1}, "made": {"Si–N": 2, "Si–H": 1, "N–H": 1}}, "lasting_change_in_the_film_eV": -1.36}}, "cell 4": {"search": "10 paths that a learned potential proposed, 220 pulls and 13 bands met 83 sites and 22 converged saddles, in 8,772 force calls, of which the last 3,691 gained little or nothing.", "barrier_eV": {"r²SCAN": 2.14, "r²SCAN+rVV10": 2.17, "PBEsol": 1.93, "HSE06": 2.07, "DD-PBE0": 2.07}, "r²SCAN": {"lowest_site": {"film's_bonds_changed": "none", "neighbours_Å": "N 2.07", "guest's_Bader_charge_e": 0.7, "cell's_moment_μB": 0, "highest_filled_level": {"over_the_film's_valence_edge_eV": -0.15, "share_on_the_guest": 0.42}, "film's_strain_energy_eV": 0.59, "atoms_within_3.6_Å_of_the_guest_xyz": "N 1.44 -1.02 -1.09; N 0.03 -2.20 1.35; H -0.95 -2.45 1.26; H -0.14 1.93 -2.19; N 2.76 0.20 1.09; Si 2.82 -1.06 -0.06; N 0.19 2.62 -1.53; H -1.73 0.54 -2.69; N -3.12 0.97 -0.46; Si 0.10 -1.49 2.96; Si 1.08 -3.24 0.27; H 1.84 2.66 1.18; Si 1.37 -2.14 -2.35; N 1.28 -0.23 3.25; H -3.52 0.10 -0.13; N -1.51 3.08 0.85; Si 2.95 1.86 0.65"}, "highest_top": {"distance_from_the_lowest_site_Å": 9.5, "film's_bonds_changed_since_then": {"made": {"Si–N": 1}}, "neighbours_Å": "N 2.27, N 2.39", "guest's_Bader_charge_e": 0.72, "cell's_moment_μB": 0, "highest_filled_level": {"over_the_film's_valence_edge_eV": 0.26, "share_on_the_guest": 0.33}, "film's_strain_energy_eV": 1.27, "atoms_within_3.6_Å_of_the_guest_xyz": "H -1.89 -0.89 -0.70; N 0.77 1.31 1.68; N 1.84 -1.11 -1.03; H 1.12 -1.41 -1.70; N -1.72 -0.82 -1.71; H 1.63 1.64 1.25; Si 0.96 0.01 2.90; Si -0.52 2.50 1.88; N -3.00 1.09 0.46; N 0.96 -3.00 0.87; N 0.01 -1.50 2.95; H -1.68 -2.76 0.79; N -1.07 3.13 0.40; H 0.98 2.57 -1.91; H 2.24 1.08 -2.27; H -0.07 0.71 -3.34; Si 2.26 -2.57 -0.17; Si 2.96 -0.17 -1.98; N -1.74 1.51 2.73"}, "hops": [{"top_eV": 0.92, "neighbours_at_the_top_Å": "N 2.09", "next_site_eV": 0.75, "neighbours_there_Å": "N 2.20, N 2.22", "guest_moves_Å": 3.0, "film's_largest_move_Å": 1.1}, {"top_eV": 1.08, "neighbours_at_the_top_Å": "N 2.11, N 2.38", "next_site_eV": 0.36, "neighbours_there_Å": "N 2.21, N 2.37", "guest_moves_Å": 2.0, "film's_largest_move_Å": 2.1, "lesser_sites_passed": 1}, {"top_eV": 0.87, "neighbours_at_the_top_Å": "N 2.42", "next_site_eV": 0.64, "neighbours_there_Å": "N 2.20, N 2.31", "guest_moves_Å": 2.7, "film's_largest_move_Å": 1.3}, {"top_eV": 1.19, "neighbours_at_the_top_Å": "N 2.29", "next_site_eV": 0.79, "neighbours_there_Å": "N 2.30, N 2.37", "guest_moves_Å": 2.5, "film's_largest_move_Å": 1.9, "lesser_sites_passed": 1}, {"top_eV": 2.1, "neighbours_at_the_top_Å": "N 2.12, N 2.49", "next_site_eV": 1.46, "neighbours_there_Å": "N 2.38", "guest_moves_Å": 3.7, "film's_largest_move_Å": 1.9, "lesser_sites_passed": 2}, {"top_eV": 2.14, "neighbours_at_the_top_Å": "N 2.27, N 2.39", "next_site_eV": 1.42, "neighbours_there_Å": "N 2.22, N 2.30", "guest_moves_Å": 2.2, "film's_largest_move_Å": 2.0, "lesser_sites_passed": 1}], "film's_bonds_changed_at_the_end": {"made": {"Si–N": 1}}, "lasting_change_in_the_film_eV": 0.0}}}, "doubts": ["Some of these results are doubtful; see the notes after them."], "notes_on_the_results": {"doubts": ["In cell 1 the guest leaves the film damaged, so a lower way probably exists, which may be a collective one.", "At the lowest site in cell 4, the guest binds to or undoes a flaw of the cell's own (N with 2 bonds), which may hold some of the charge, and may be rarer in a real film."]}, "run_times": ["further relaxations at one charge, in r²SCAN at the searches' cutoff, in our DFT code, 4 runs (133 atoms): 681 to 1,160 s each on 8 vCPUs (AMD EPYC, Intel Xeon).", "a stretch of the search for hops, in r²SCAN at the searches' cutoff, in our DFT code, 13 runs (133 atoms): 1,770 to 8,092 s each on 8 vCPUs (AMD EPYC, Intel Xeon).", "bands that could complete a lower chain, in r²SCAN at the searches' cutoff, in our DFT code, 4 runs (133 atoms): 36 to 62 s each on one H100.", "single points in r²SCAN, with the search for lower states, in our DFT code, 15 runs (132 to 133 atoms): 49 to 458 s each on 8 vCPUs (AMD EPYC, AMD EPYC 9755, Intel Xeon).", "single points in r²SCAN, then r²SCAN+rVV10, then PBEsol, with the search for lower states, in our DFT code, 9 runs (133 atoms): 61 to 171 s each on 8 vCPUs (AMD EPYC, Intel Xeon).", "single points in HSE06, then DD-PBE0, with the search for lower states, in our DFT code, 7 runs (133 atoms): 12 to 19 s each on one H200.", "relaxations of the film with the guest taken out, in r²SCAN at the searches' cutoff, in our DFT code, 4 runs (132 atoms): 469 to 720 s each on 4 vCPUs (AMD EPYC, Intel Xeon).", "searches for saddles and their ends with a learned potential, and not DFT, 6 runs (133 atoms): 188 to 472 s each on one shared H100.", "saddles from proposed paths, in r²SCAN at the searches' cutoff, in our DFT code, 3 runs (133 atoms): 2,169 to 7,464 s each on 8 vCPUs (AMD EPYC).", "a stretch of the search for hops, in r²SCAN at the searches' cutoff, in our DFT code, 2 runs (133 atoms): 7,543 to 9,164 s each on 16 vCPUs (Intel Xeon).", "single points in HSE06, then DD-PBE0, with the search for lower states, in our DFT code, 2 runs (133 atoms): 13 to 14 s each on one H100."]}